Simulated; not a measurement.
{"formula": "Y3MgAgAu2Ga2", "space_group": "Amm2", "property": "surface energy and work function", "of": {"face": "(0 1 0)", "termination": "half a plane of YMgAg, with Ga at 1.69 Å beneath it as cut"}, "method": {"name": "r²SCAN on a slab", "program": "dft", "known_error": "In our r²SCAN tests, work functions were 0.2 eV too low on average and up to 0.7 (37 faces of 16 crystals), and five elements' mean surface energies within 21% of measurement; compounds' are untested."}, "notes": ["The surface stress is rough: in our test on one face of a metal, it went from 0.8 to 1.9 N/m with the mesh and the thickness.", "The cut leaves half of one plane on each side, and a face that ends in a whole plane can have very different values.", "The slab is bare and stoichiometric. A learned potential (PET-OMat) chose its cut and starting positions, from which r²SCAN relaxed it. A reconstruction may have been missed, and no other thickness was tried.", "The values leave out spin–orbit coupling."], "values": {"surface_energy_J_per_m2": 1.27, "work_function_eV": 3.48, "tensile_surface_stress_averaged_over_directions_N_per_m": 1.2, "outer_atoms_move_out_from_slab_middle_A": {"Mg": 0.03, "Ag": -0.31, "Y": -0.36}}, "structure": {"cell": {"a": 3.908, "b": 13.086, "c": 7.526}, "sites": [["Y", "2a", 0, 0, 0], ["Y", "4d", 0, 0.2099, 0.392], ["Mg", "2b", 0.5, 0, 0.3504], ["Ag", "2a", 0, 0, 0.6046], ["Au", "4e", 0.5, 0.1639, 0.0986], ["Ga", "4e", 0.5, 0.1293, 0.7177]], "relaxed_in": "r²SCAN", "starting_structure": "a calculated one from the Open Quantum Materials Database", "slab": {"atoms": 36, "thickness_A": 13.1, "surface_cell": {"a": 3.91, "b": 15.05, "gamma": 90.0}}}, "ground_state": {"method": "r²SCAN", "program": "dft", "energy_above_hull_meV_per_atom": 41, "magnetic_order": "none"}, "notes_on_the_results": {"notes": ["The cut breaks 6.8 Ag–Ga (2.72 Å), 6.8 Y–Ag (2.98 to 3.18 Å), 6.8 Y–Au (2.99 Å), 6.8 Y–Ga (3.35 Å), 6.8 Y–Mg (3.39 Å), 3.4 Mg–Au (2.86 Å) and 3.4 Mg–Ga (3.24 Å) bonds per nm², for the two new faces together.", "Another cut of this face gives 1.36 J/m², as the mean of its two sides."]}, "run_times": {"this_property": ["The learned potential PET-OMat, first guess at the structure, which DFT may not use (9 atoms): 12 s on 4 vCPUs (AMD EPYC).", "The learned potential PET-OMat, screening and relaxations of candidate slabs, 3 runs (at most 112 atoms): from 50 s (1 face) to 2.7 min (12 faces) on 16 vCPUs, summing to 4.4 min.", "r²SCAN relaxation in a fixed cell, 5 runs (cell with vacuum): from 32 s (18 atoms, 50 k-points, 5 steps) to 2.9 min (36 atoms, 25 k-points, 5 steps) on 16 vCPUs (Intel Xeon), summing to 7.1 min.", "r²SCAN single point, 9 runs: from 44 s (9 atoms, 1,120 k-points) to 2.5 min (18 atoms, 560 k-points) on 16 vCPUs (Intel Xeon), summing to 11 min.", "Together these used 6.1 vCPU-hours.", "These runs were for 5 cuts of its faces together."]}}